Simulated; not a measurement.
{"formula": "NiIrSb", "space_group": "P4/nmm", "property": "electric field gradients and quadrupole couplings", "method": {"name": "r²SCAN", "program": "our DFT code", "known_error": "These runs use's own PAW data, which differ from the ground state's."}, "notes": ["The gradients are for atoms at rest. Vzz is the tensor's principal value of largest size. A coupling is the size of eQVzz/h, for the isotope's tabulated quadrupole moment Q (Stone, IAEA, INDC(NDS)-0833, 2021).", "Spin–orbit coupling is left out, which can move the gradients at and beside Ir and Sb. In our tests it moved some heavy elements' by next to nothing, and Bi's in Bi₂Se₃ by over half."], "caution": "Some of these results are doubtful; see the notes after them.", "structure": {"origin_choice": 2, "cell": {"a": 3.801, "c": 6.417}, "sites": [["Ni", "2a", 0.75, 0.25, 0], ["Ir", "2c", 0.25, 0.25, 0.3446], ["Sb", "2c", 0.25, 0.25, 0.7426]], "relaxed_in": "r²SCAN", "starting_structure": "a guess, made by putting other elements into a known structure and scaling its cell"}, "values": {"sites": {"Ni": {"Vzz_1e21_V_per_m2": 1.34, "asymmetry": 0.0, "isotope": "61Ni", "quadrupole_coupling_size_MHz": 5.25, "highest_NQR_line_MHz": 2.62}, "Ir": {"Vzz_1e21_V_per_m2": -7.1, "asymmetry": 0.0, "Vzz_axis": "along c (towards a neighbouring Sb)", "isotope": "191Ir", "quadrupole_coupling_size_MHz": 140, "highest_NQR_line_MHz": 70.0}, "Sb": {"Vzz_1e21_V_per_m2": -8.6, "asymmetry": 0.0, "isotope": "121Sb", "quadrupole_coupling_size_MHz": 113, "highest_NQR_line_MHz": 33.9}}}, "ground_state": {"method": "r²SCAN", "program": "our DFT code", "energy_above_hull_meV_per_atom": 258, "magnetic_order": "none"}, "notes_on_the_results": {"notes": ["By Löwdin's projections in our DFT code, Ir's d orbitals hold 8.34 electrons, and dxy + dx²−y² − (dxz + dyz)/2 − dz² is +0.07, with z along the axis of Vzz. These counts move charge from anions to cations, so they compare only between sites with like neighbours, and to about 0.03 electron. A positive imbalance makes Vzz more positive, but uneven p orbitals, which aren't counted, often outweigh it.", "The gradient at Ir is less sure than the known error says.", "The gradient at Ni is less sure than the known error says. In our repeats of gradients over 0.3 × 10²¹ V/m² that passed our other checks, our DFT code's and VASP's sizes differed by over a quarter at 17 of 48 sites of Ni, against 4% of the sites of most other elements.", "At Ni and Sb, a coarser mesh of k-points may change the gradient by up to a quarter, or by 0.04 × 10²¹ V/m² where it is small."]}, "run_times": {"this_property": ["Our DFT code, r²SCAN single point with electric field gradients (6 atoms, 4,050 k-points): 50 s on 4 vCPUs (Intel Xeon).", "Our DFT code, r²SCAN single point with electric field gradients on a coarser k-mesh as a check (6 atoms, 1,960 k-points): 20 s on 4 vCPUs (Intel Xeon).", "Our DFT code, r²SCAN single point (6 atoms, 968 k-points): 18 s on 4 vCPUs (AMD EPYC).", "Together these used 5.9 vCPU-minutes."]}}